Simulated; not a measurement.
{"formula": "CuCrHfS4", "space_group": "Cm", "property": "refractive index and optical absorption", "method": {"name": "r²SCAN by independent particles, moved to HSE06's gap, without excitons, local fields, phonons or spin–orbit coupling", "program": "dft", "known_error": "We have no test on magnets, and in our tests on 54 other crystals with direct gaps over 1.2 eV, it missed the refractive index measured below the gap by 3% on average."}, "notes": ["In a magnet one shift for all transitions is crude, and those within an ion's own shell, which colour many such crystals, are missing.", "HSE06 can open a false gap in a magnetic chalcogenide, pnictide or intermetallic compound of V, Cr, Fe, Co or Ni that is really a metal, or make a real gap far too wide: in one of our tests three times the measured one.", "The onsets share the error of HSE06's gap. In our tests on 44 magnetic insulators of 3d metals, HSE06 missed the measured gap, mostly an edge of absorption, by 0.7 eV on average, and was usually too wide.", "The remaining notes are on the crystal's structure and ground state.", "r²SCAN can choose the wrong magnetic order, or give one to a crystal that really has none."], "caution": "Some of these results are doubtful; see the notes after them.", "structure": {"cell": {"a": 12.552, "b": 3.58, "c": 6.156, "beta": 98.79}, "sites": [["Cu", "2a", 0, 0, 0], ["Cr", "2a", 0.2176, 0, 0.0652], ["Hf", "2a", 0.712, 0, 0.5598], ["S", "2a", 0.0974, 0, 0.7065], ["S", "2a", 0.3253, 0, 0.4252], ["S", "2a", 0.5968, 0, 0.1838], ["S", "2a", 0.8229, 0, 0.9456]], "relaxed_in": "r²SCAN", "starting_structure": "a calculated one from the Alexandria database"}, "values": {"refractive_index_at_long_wavelengths": 2.93, "electronic_permittivity": 8.57, "refractive_index_at_589_nm": 3.83, "refractive_index_at_589_nm_by_polarisation": {"at 46° from c": 3.36, "at 37° from a": 3.94, "along b": 4.14}, "birefringence_at_long_wavelengths": 0.195, "birefringence_at_589_nm": 0.782, "abbe_number": null, "onset_of_direct_absorption_at_1_per_μm_eV": 2.04, "onset_above_band_gap_eV": 0.42, "onset_of_direct_absorption_at_10_per_μm_eV": 2.19, "direct_absorption_at_589_nm_per_μm": 4.9, "efficiency_of_an_ideal_solar_cell_0.5_μm_thick_by_direct_absorption_percent": 19.2}, "ground_state": {"method": "r²SCAN", "program": "dft", "energy_above_hull_meV_per_atom": 53, "magnetic_order": "antiferromagnetic"}, "notes_on_the_results": {"notes": ["Every transition is moved up by 0.72 eV, which makes the least direct gap 1.82 eV, as in HSE06. The band gap in HSE06 is 1.62 eV, and without phonons nothing is absorbed between the two.", "The transition across r²SCAN's least direct gap is weak: its Kane energy 2|p|²/m is 0.12 eV, as a mean over polarisations. The first transition at that point whose mean Kane energy is 1 eV or more lies 1.20 eV higher.", "Some polarisation reaches 1 per μm at 1.84 eV, and at 2.06 eV all of them do, a spread of 0.22 eV. The first polarisation lies at 18° from a and the last at 43° from c, 74° apart. In between, the strongest absorption falls back to 1.8 per μm, at 2.02 eV.", "Up to 9 eV, the mean ε₂, smoothed by 0.1 eV, has peaks of 9.3 at 3.2 eV, 8.0 at 4.5 eV and 6.9 at 6.2 eV.", "Light of 589 nm lies above the direct gap, so the index there is the real part of a complex one, which we haven't tested and which can change fast with the wavelength. The mean index rises by 0.2194 from 656 to 486 nm, for an Abbe number of 12.9, which doesn't count, since the crystal absorbs at or near those wavelengths.", "Sunlight (AM1.5G) offers 24.9 mA/cm² above the band gap of 1.62 eV, of which a film 500 nm thick on a mirror, with no reflection at its front, absorbs 16.0 by direct transitions. With only the radiative loss of a perfect absorber with that gap, a film's efficiency would be 19.2%.", "The remaining notes are on the crystal's structure and ground state.", "The crystal lies 53 meV per atom above another structure of this formula, one from the Materials Project in space group Imma.", "Without a U, the gap in r²SCAN of a compound with moments on an open d shell can be several times too narrow."]}, "run_times": {"this_property": ["HSE06 single point with band energies (14 atoms, 36 k-points, bands at 4 k-points, spin-polarised): 69 s on 16 vCPUs (AMD EPYC).", "r²SCAN single point with independent-particle optics (14 atoms, 135 k-points, 157 bands, k·p interpolation between the k-points, spin-polarised): 87 s on 16 vCPUs (AMD EPYC).", "r²SCAN single point with independent-particle optics (14 atoms, 135 k-points, 1 k-point for the optics, 40 empty bands, spin-polarised): 47 s on 16 vCPUs (AMD EPYC).", "Together these used 54 vCPU-minutes."]}}